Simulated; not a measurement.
{"formula": "LaMg2ZnP3", "space_group": "P6_3/mmc", "property": "surface energy and band edges", "of": {"face": "(1 0 -1 1)", "terminations": ["Mg, with La at 0.12 Å and P at 0.41 Å beneath it as cut", "Mg, with P at 0.41 Å beneath it as cut"]}, "method": {"name": "r²SCAN on a slab", "program": "dft"}, "notes": ["The cut isn't flat, but goes round some atoms.", "The cut breaks 5.5 La–P (2.99 Å), 4.4 Mg–P (2.61 Å) and 2.2 Zn–P (2.38 Å) bonds per nm², for the two new faces together.", "The slab's two sides differ, so its energy and stress are their means, and any pair of numbers is in the order of the terminations.", "The slab is bare and stoichiometric. A learned potential (PET-OMat) chose its cut."], "caution": "Some of these results are doubtful; see the notes after them.", "structure": {"cell": {"a": 4.13, "c": 21.55}, "sites": [["La", "2a", 0, 0, 0], ["Mg", "4f", "1/3", "2/3", 0.6328], ["Zn", "2c", "1/3", "2/3", 0.25], ["P", "2d", "1/3", "2/3", 0.75], ["P", "4f", "1/3", "2/3", 0.0834]], "relaxed_in": "r²SCAN", "starting_structure": "a calculated one, made by putting other elements into a structure from the Materials Project or the Crystallography Open Database and relaxing it with the learned potential PET-OMat", "slab": {"atoms": 70, "thickness_A": 17.6, "surface_cell": {"a": 4.13, "b": 21.94, "gamma": 84.6}}}, "values": {"mean_surface_energy_J_per_m2": null, "ionisation_energy_eV": null, "electron_affinity_eV": null}, "ground_state": {"method": "r²SCAN", "program": "dft", "energy_above_hull_meV_per_atom": 0, "magnetic_order": "none"}, "notes_on_the_results": {"notes": ["As cut, the slab has an electric field inside, from a polar cut or from charge that passes between its sides, and it wasn't relaxed. Another termination of this face needn't have one. Such a field tilts a slab's levels, and makes its energy depend on its thickness. So its figures are unreliable, and none is given as a value.", "The remaining notes are on the crystal's structure and ground state.", "At its size, the gap in r²SCAN is typically 20 to 40% too narrow, by our tests, and can be under half the real one."], "on_the_method": {"known_error": "None applies, since it gives no value."}}, "run_times": {"this_property": ["The learned potential PET-OMat, first guess at the structure, which DFT may not use (14 atoms): 9 s on 4 vCPUs (Intel Xeon).", "The learned potential PET-OMat, screening and relaxations of candidate slabs, 4 runs (at most 128 atoms): from 35 s (1 face) to 5.5 min (14 faces) on 16 vCPUs (AMD EPYC), summing to 8.9 min.", "r²SCAN relaxation in a fixed cell, 6 runs (cell with vacuum): from 36 s (42 atoms, 12 k-points, 8 steps) to 80 s (70 atoms, 6 k-points, 6 steps) on 16 vCPUs (Intel Xeon), summing to 5.6 min.", "r²SCAN single point, 16 runs: from 13 s (14 atoms, 784 k-points) to 7.5 min (70 atoms, 42 k-points, cell with vacuum) on 16 vCPUs, summing to 23 min.", "r²SCAN single point, 6 runs: from 11 s (14 atoms, 98 k-points) to 42 s (14 atoms, 140 k-points) on 4 vCPUs (Intel Xeon), summing to 3.1 min.", "r²SCAN single point with band energies, 3 runs (cell with vacuum): from 99 s to 2.5 min (both of those: 70 atoms, 14 k-points, bands at 15 k-points) on 16 vCPUs (Intel Xeon), summing to 6.3 min.", "r²SCAN single point with band energies (14 atoms, 98 k-points, bands at 1 k-point): 11 s on 4 vCPUs (Intel Xeon).", "HSE06 single point with band energies (14 atoms, 98 k-points, bands at 2 k-points): 49 s on 16 vCPUs (Intel Xeon).", "HSE06 single point, 3 runs (cell with vacuum): from 95 s (28 atoms, 12 k-points) to 2.4 min (42 atoms, 4 k-points) on 16 vCPUs (Intel Xeon), summing to 6.0 min.", "Together these used 14 vCPU-hours.", "These runs were for 6 cuts of its faces together."]}}